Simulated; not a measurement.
{"formula": "C13H10O4S2", "space_group": "P2_1/m", "property": "refractive index and optical absorption", "method": {"name": "r²SCAN+rVV10 by independent particles, moved to HSE06's gap, without excitons, local fields, phonons or spin–orbit coupling", "program": "dft", "known_error": "In our tests on three crystals of molecules or rare-gas atoms the refractive index was 6 to 9% too high, partly because their relaxed cells are denser than the measured ones."}, "notes": ["Local fields, which are strong in a molecule or a molecular ion, would lower the index most along its bonds, and can halve the birefringence, though they hardly changed a carbonate's.", "The onsets rest on HSE06's gap, which is too narrow in such crystals, and leave out excitons, which lower a real edge and so take back much of that error, or reverse it. In our two tests, that gap lay 0.3 and 0.4 eV above the measured edge of absorption.", "Coordinates of k are in the reciprocal axes of the conventional cell.", "The remaining notes are on the crystal's structure and ground state.", "In a crystal of molecules, the gap in r²SCAN+rVV10 was typically 35 to 45% narrower than by G₀W₀ in our tests."], "structure": {"cell": {"a": 7.293, "b": 6.633, "c": 12.275, "beta": 90.66}, "sites": [["C", "2e", -0.0019, 0.25, 0.307], ["C", "2e", 0.0051, 0.25, 0.4252], ["C", "2e", 0.0879, 0.25, 0.647], ["C", "2e", 0.1564, 0.25, 0.1422], ["C", "2e", 0.1662, 0.25, 0.2561], ["C", "2e", 0.187, 0.25, 0.4638], ["C", "2e", 0.2322, 0.25, 0.5731], ["C", "2e", 0.4535, 0.25, 0.8793], ["C", "2e", 0.659, 0.25, 0.8737], ["C", "2e", 0.8631, 0.25, 0.4994], ["C", "2e", 0.9068, 0.25, 0.6101], ["C", "2e", 0.9148, 0.25, 0.9937], ["C", "2e", 0.976, 0.25, 0.1073], ["H", "2e", 0.1152, 0.25, 0.7339], ["H", "2e", 0.2706, 0.25, 0.0867], ["H", "2e", 0.3738, 0.25, 0.6004], ["H", "2e", 0.3977, 0.25, 0.7966], ["H", "2e", 0.7215, 0.25, 0.4716], ["H", "2e", 0.7963, 0.25, 0.6681], ["H", "4f", 0.2884, 0.6169, 0.1677], ["H", "4f", 0.4022, 0.1159, 0.9206], ["O", "2e", 0.0184, 0.25, 0.9169], ["O", "2e", 0.7311, 0.25, 0.9845], ["O", "4f", 0.4477, 0.0642, 0.3509], ["S", "2e", 0.3441, 0.25, 0.3543], ["S", "2e", 0.8231, 0.25, 0.2142]], "relaxed_in": "r²SCAN+rVV10", "starting_structure": "a measured one from the Crystallography Open Database"}, "values": {"refractive_index_at_long_wavelengths": 1.87, "electronic_permittivity": 3.56, "refractive_index_at_589_nm": 1.97, "refractive_index_at_589_nm_by_polarisation": {"along b": 1.6, "at 5° from a": 1.99, "nearly perpendicular to the ab plane": 2.32}, "birefringence_at_long_wavelengths": 0.54, "birefringence_at_589_nm": 0.726, "abbe_number": 9.5, "onset_of_direct_absorption_at_1_per_μm_eV": 3.06, "onset_above_band_gap_eV": 0.0, "onset_of_direct_absorption_at_10_per_μm_eV": 3.19, "direct_absorption_at_589_nm_per_μm": 0, "efficiency_of_an_ideal_solar_cell_0.5_μm_thick_by_direct_absorption_percent": 3.9}, "ground_state": {"method": "r²SCAN+rVV10", "program": "dft", "energy_above_hull_meV_per_atom": 246, "magnetic_order": "none"}, "notes_on_the_results": {"notes": ["Every transition is moved up by 0.64 eV, which makes the least direct gap 3.06 eV, as in HSE06. That is also its band gap.", "The transition across r²SCAN+rVV10's least direct gap, at the zone-boundary point k = (0, 0, 0.5), is allowed: its Kane energy 2|p|²/m is 1.62 eV, as a mean over polarisations.", "Some polarisation reaches 1 per μm at 3.06 eV, and each has done so by 4.03 eV. But they don't all reach it at once until 4.44 eV.", "Up to 10 eV, the mean ε₂, smoothed by 0.1 eV, has 7 peaks, of which the lowest in energy and the most prominent are 3.2 at 3.4 eV, 2.8 at 5.2 eV, 2.6 at 6.0 eV and 1.9 at 7.5 eV.", "The mean indices, the absorption, its onsets and the efficiency are from n and k averaged over the three principal polarisations, whose permittivities are the eigenvalues of the complex tensor. The electronic permittivity is the mean of those eigenvalues in the static limit, and so needn't be the mean index squared.", "Sunlight (AM1.5G) offers 1.6 mA/cm² above the band gap of 3.06 eV, of which a film 500 nm thick on a mirror, with no reflection at its front, absorbs 1.5. With only the radiative loss of a perfect absorber with that gap, a film's efficiency would be 3.9%."]}, "run_times": {"this_property": ["HSE06 single point with band energies (58 atoms, 18 k-points, bands at 6 k-points): 16 s on 32 vCPUs (AMD EPYC).", "r²SCAN+rVV10 single point with independent-particle optics (58 atoms, 36 k-points, 18-point k-mesh for the optics, 240 bands, k·p interpolation between the k-points): 67 s on 16 vCPUs (Intel Xeon).", "r²SCAN+rVV10 single point with independent-particle optics (58 atoms, 36 k-points, 1 k-point for the optics, 76 empty bands): 19 s on 16 vCPUs (AMD EPYC).", "Together these used 31 vCPU-minutes."]}}